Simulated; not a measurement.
{"formula": "SiO2", "space_group": "Cmcm", "property": "refractive index and optical absorption", "method": {"name": "r²SCAN by independent particles, moved to HSE06's gap, without excitons, local fields, phonons or spin–orbit coupling", "program": "dft", "known_error": "In our tests on 54 crystals with direct gaps over 1.2 eV, it missed the refractive index measured below the gap by 3% on average, while Abbe numbers were about a quarter too high, and absorption near the edge was often only half the measured."}, "notes": ["The onsets share the error of HSE06's gap. In our tests on 19 crystals other than halides to which it gave over 6 eV, HSE06 missed the measured gap, mostly an edge of absorption, by 0.65 eV on average, and was usually too narrow.", "The remaining notes are on the crystal's structure and ground state.", "A crystal with this formula and space group has been made, but this one began from another, predicted structure, and needn't have the same arrangement of atoms.", "The gap in r²SCAN is typically 20 to 30% too narrow, by our tests."], "caution": "The crystal's structure or ground state is in some doubt; see the notes after the results.", "structure": {"cell": {"a": 9.61, "b": 10.325, "c": 8.999}, "sites": [["Si", "16h", 0.1638, 0.1352, 0.0755], ["O", "8d", 0.25, 0.25, 0], ["O", "8e", 0.2084, 0, 0], ["O", "8f", 0, 0.161, 0.0504], ["O", "8g", 0.1991, 0.1294, 0.25]], "relaxed_in": "r²SCAN", "starting_structure": "a calculated one from the Open Quantum Materials Database"}, "values": {"refractive_index_at_long_wavelengths": 1.37, "electronic_permittivity": 1.89, "refractive_index_at_589_nm": 1.38, "birefringence_at_long_wavelengths": 0.001, "birefringence_at_589_nm": 0.001, "abbe_number": 87, "onset_of_direct_absorption_at_1_per_μm_eV": 9.09, "onset_above_band_gap_eV": 1.91, "onset_of_direct_absorption_at_10_per_μm_eV": 9.5, "direct_absorption_at_589_nm_per_μm": 0, "efficiency_of_an_ideal_solar_cell_0.5_μm_thick_by_direct_absorption_percent": 0.0}, "measured": ["Measured on SiO2 (amorphous): electronic permittivity 2.25.", "Measured on SiO2 (phase not stated): electronic permittivity 2.3 (square of refractive index).", "Measured on SiO2 (quartz, P3121): refractive index 1.553 (at 589.3 nm, 293 K).", "Measured on SiO2 (quartz, P3121): refractive index 1.547 (at 589 nm, mean over directions).", "Measured on SiO2 (amorphous): refractive index 1.46 (glass).", "Measured on SiO2 (phase not stated): size of the birefringence 0.009.", "Measured on SiO2 (quartz, P3121): size of the birefringence 0.009 (approximate value)."], "ground_state": {"method": "r²SCAN", "program": "dft", "energy_above_hull_meV_per_atom": 21, "magnetic_order": "none"}, "notes_on_the_results": {"notes": ["Every transition is moved up by 1.00 eV, which makes the least direct gap 7.18 eV, as in HSE06. That is also its band gap.", "The transition across r²SCAN's least direct gap, at Γ, is forbidden or nearly so: its Kane energy 2|p|²/m is under 0.01 eV. The first transition at that point whose mean Kane energy is 1 eV or more lies 2.10 eV higher.", "Direct absorption that is under 1 per μm, but can still matter in a thick piece, begins at the least direct gap of 7.18 eV.", "Some polarisation reaches 1 per μm at 8.99 eV, and at 9.13 eV all of them do, a spread of 0.15 eV. By axis, it is first reached at 9.13 eV along a, 9.12 eV along b and 8.99 eV along c.", "Up to 14 eV, the mean ε₂, smoothed by 0.1 eV, has a peak of 2.1 at 11.7 eV.", "The remaining notes are on the crystal's structure and ground state.", "The crystal lies 21 meV per atom above another structure of this formula, a measured one (COD 9005017) in space group P3_221."]}, "run_times": {"this_property": ["HSE06 single point with band energies (24 atoms, 3×3×3 k-mesh, bands at 5 k-points): 25 s on 16 vCPUs (Intel Xeon).", "r²SCAN single point with independent-particle optics (24 atoms, 36 k-points, 18-point k-mesh for the optics, 158 bands, k·p interpolation between the k-points): 82 s on 4 vCPUs (Intel Xeon).", "r²SCAN single point with independent-particle optics (24 atoms, 36 k-points, 1 k-point for the optics, 58 empty bands): 27 s on 4 vCPUs (Intel Xeon).", "Together these used 14 vCPU-minutes."]}}